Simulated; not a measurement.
{"formula": "La8CoIn3", "space_group": "P6_3mc", "property": "electric field gradients and quadrupole couplings", "method": {"name": "r²SCAN", "program": "dft", "known_error": "In our tests on 74 crystals, none a known magnet or with a U, 83 quadrupole couplings lay typically 10% from the measured ones, but small ones can be far off, and in four salts with nearly degenerate d orbitals Fe's Mössbauer splittings were mostly 1.6 to 3 times too large."}, "notes": ["The gradients are for atoms at rest. Vzz is the tensor's principal value of largest size. A coupling is the size of eQVzz/h, for the isotope's tabulated quadrupole moment Q (Stone, IAEA, INDC(NDS)-0833, 2021). A site's number counts its element's sites in the structure's order.", "Spin–orbit coupling is left out, which can move the gradients at and beside In. In our tests it moved some heavy elements' by next to nothing, and Bi's in Bi₂Se₃ by over half.", "The gradients are those of the magnetic state, whose order, uneven filling of the orbitals or slight distortion can give a site a gradient or an asymmetry that the structure's symmetry forbids. Where it makes a site's atoms differ, the largest is given. An NQR line leaves out the hyperfine field of that order, which would split it.", "The remaining notes are on the crystal's structure and ground state.", "r²SCAN can give a metal moments that are too large, or that the real one lacks, and can choose the wrong order."], "caution": "Some of these results are doubtful; see the notes after them.", "structure": {"cell": {"a": 11.003, "c": 7.167}, "sites": [["La", "2a", 0, 0, 0], ["La", "2b", "1/3", "2/3", 0.1152], ["La", "6c", 0.1775, 0.8225, 0.7777], ["La", "6c", 0.4633, 0.5367, 0.5208], ["Co", "2b", "1/3", "2/3", 0.7153], ["In", "6c", 0.1645, 0.8355, 0.259]], "relaxed_in": "r²SCAN", "starting_structure": "a guess, made by putting other elements into another crystal's structure, and relaxing or resizing it with learned potentials"}, "values": {"sites": {"La1": {"Vzz_1e21_V_per_m2": 2.83, "asymmetry": 0.0, "isotope": "139La", "quadrupole_coupling_size_MHz": 14.1, "highest_NQR_line_MHz": 3.02}, "La2": {"Vzz_1e21_V_per_m2": 4.27, "asymmetry": 0.0, "isotope": "139La", "quadrupole_coupling_size_MHz": 21.3, "highest_NQR_line_MHz": 4.56}, "La3": {"Vzz_1e21_V_per_m2": -8.13, "asymmetry": 0.34, "isotope": "139La", "quadrupole_coupling_size_MHz": 40.5, "highest_NQR_line_MHz": 8.58}, "La4": {"Vzz_1e21_V_per_m2": -8.34, "asymmetry": 0.33, "isotope": "139La", "quadrupole_coupling_size_MHz": 41.6, "highest_NQR_line_MHz": 8.8}, "Co": {"Vzz_1e21_V_per_m2": -0.34, "asymmetry": 0.0, "isotope": "59Co", "quadrupole_coupling_size_MHz": 3.45, "highest_NQR_line_MHz": 0.738}, "In": {"Vzz_1e21_V_per_m2": -3.3, "asymmetry": 0.4, "Vzz_axis": "at right angles to c", "isotope": "115In", "quadrupole_coupling_size_MHz": 61.7, "highest_NQR_line_MHz": 10.1}}}, "ground_state": {"method": "r²SCAN", "program": "dft", "energy_above_hull_meV_per_atom": 0, "magnetic_order": "antiferromagnetic"}, "notes_on_the_results": {"notes": ["By Löwdin's projections, In's p orbital along the axis of Vzz holds 0.84 electrons, and the two across it 0.81 each on average. These counts move charge from anions to cations, so they compare only between sites with like neighbours, and to about 0.03 electron. In our tests an imbalance of under 0.2 electron followed the gradient poorly.", "At La1, La2, La3, La4 and Co, a coarser mesh of k-points may change the gradient by up to a quarter, or by 0.04 × 10²¹ V/m² where it is small."]}, "run_times": {"this_property": ["r²SCAN single point with electric field gradients, 3 runs (24 atoms, spin-polarised): from 3.4 min (175 k-points) to 15 min (324 k-points) on 16 vCPUs, summing to 25 min.", "r²SCAN single point (24 atoms, 175 k-points, spin-polarised): 7.4 min on 16 vCPUs (Intel Xeon).", "Together these used 8.7 vCPU-hours."]}}